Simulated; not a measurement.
{"formula": "FeSi", "space_group": "P2_13", "property": "sound speeds, the Debye temperature, and rough estimates of the thermal conductivity", "method": {"name": "Christoffel's equation for sound, starting from the crystal as relaxed in optB88-vdW", "program": "VASP 6.6.1", "run_in": "optB88-vdW", "by_quantity": ["Debye temperature, longitudinal speed of sound, transverse speed of sound: optB88-vdW, from the elastic constants"], "in_general": "The elastic constants, from strained cells in the ground state's own method, give the speeds and the Debye temperature. Cahill's model gives the conductivity of a glass, and Slack's formula a rough one for the crystal, with no scattering calculated and the anharmonicity guessed from Poisson's ratio. In our test on 51 measured crystals, with r²SCAN's elastic constants, Slack's was typically off by a factor of 2.6, either way. The ground state's own program gives the stresses. Our own scripts fit the elastic constants to them, and apply the published formulas."}, "values": {"longitudinal_sound_speed_of_a_polycrystal_in_km/s": 7.82, "shear_sound_speed_of_a_polycrystal_in_km/s": 4.61, "Debye_mean_of_the_sound_speeds_in_km/s": 5.1, "highest_sound_speed_in_any_direction_in_km/s": 8.04, "lowest_sound_speed_in_any_direction_in_km/s": 4.23, "acoustic_impedance_of_a_polycrystal_in_MRayl": 49.2, "Debye_temperature_from_the_elastic_constants_in_K": 681, "least_lattice_thermal_conductivity_at_300_K_by_Cahill's_model_in_W/(m_K)": 1.44, "lattice_thermal_conductivity_at_300_K_by_Slack's_formula_in_W/(m_K)": 39.1}, "structure": {"cell": {"a": 4.458}, "sites": [["Fe", "4a", 0.1157, 0.1157, 0.1157], ["Si", "4a", 0.4102, 0.4102, 0.4102]], "relaxed_in": "optB88-vdW", "starting_structure": "a calculated one from the Materials Project"}, "notes_on_the_results": {"notes": ["Sound, from the elastic constants by VASP's optB88-vdW: in a polycrystal 7.82 km/s lengthwise and 4.61 in shear, from a bulk modulus of 207 GPa, a shear modulus of 134 GPa and a density of 6.29 g/cm³. Its acoustic impedance is 49.2 MRayl.", "The three waves' speeds in km/s are 7.53, 4.88 and 4.88 along a. Over all directions they range from 4.23 to 8.04.", "Debye temperature: 681 K, from a mean speed of 5.10 km/s, which is over the single crystal's directions and weights the slowest waves most.", "Cahill's model gives 1.44 W/(m K) at 300 K for the conductivity that its lattice would have as a glass, which is roughly the least that it could have.", "Slack's formula gives 39 W/(m K) at 300 K, for 8 atoms in the primitive cell and a Grüneisen parameter of 1.43, which is only guessed from Poisson's ratio, 0.23. No scattering of phonons was calculated."]}, "run_times": {"this_calculation": ["The learned potential PET-OMat, finite-difference Hessian to precondition DFT's relaxation, 2 runs (8 atoms): 7 to 8 s each on 4 vCPUs (AMD EPYC).", "VASP, optB88-vdW relaxation in a fixed cell for the elastic constants, 2 runs (8 atoms, 15×15×15 k-mesh, 3 steps): 37 to 38 min each on 16 vCPUs (AMD EPYC).", "Together these used 20 vCPU-hours."]}}